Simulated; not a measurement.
{"property": "how strain changes a hop's barrier", "host": "germanium", "formula": "Ge", "defect": "an interstitial K", "symbol": "K_i", "method": "Plane-wave PAW DFT, in a supercell of 256 sites with one k-point away from Γ, Gaussian smearing of 0.01 eV and no symmetry, at 0 K and without vibrations, dispersion or spin–orbit coupling. The starts are the lowest form and the highest saddle of the lowest path for long-range travel that a search with elastic bands had found in r²SCAN, without strain and with an older build. r²SCAN relaxed the atoms to 0.005 eV/Å without strain, and to 0.01 at each strain of the series. The saddle, to twice those forces, came from a minimum-mode search that tested its curvature and order once but not its ends, and was mostly followed by relaxations across that mode and our own Newton steps along it. HSE06 and PBEsol each moved the atoms again, without strain. Each method has its own lattice and elastic constants, and its cutoff's middle is 450 eV in r²SCAN, 390 eV in HSE06 and 390 eV in PBEsol. Each relaxed cell was searched for lower electronic states. A strained one starts from the unstrained structure and magnetic order, so another form may come lower under strain. Dipoles come from the stress less the perfect supercell's, averaged over the defect's own symmetry. Charged formation energies have Kumagai and Oba's correction, with r²SCAN's static permittivity and its slope in the strain. Their dipoles take the band edge's own slope, in place of the program's estimated offset. A barrier is a plain difference of energies.", "known_error": "This kind missed its check against measurements. The main methods missed five measured migration volumes, all small, by 93% of their mean size on average. Only one was in a host with a gap, germanium, where r²SCAN has the right sign but over twice the size. No saddle's anisotropy was checked. A migration volume can depend on the supercell's size, mostly in oxides and Ge. In r²SCAN a larger supercell changed 13 of 77 migration volumes by over 10% and 0.5 Å³, with a median of 19% among those. Ten of them were among the 32 in oxides, and two among the five in Ge.", "definitions": "Strain and stress are positive in tension. The conventional cell's a lies along x and its b in the plane of x and y, and tensors are listed as xx, yy, zz, yz, xz and xy. The elastic dipole is minus the formation energy's slope in the strain, with the atoms' chemical potentials fixed. The relaxation volume is that energy's slope in the pressure, where 1 Å³ is 6.24 meV/GPa. It's the crystal's change of volume at a fixed number of sites. An atom's listed neighbours are only its nearest, and may leave out bonds that are over about a tenth longer. A charged defect's values depend on where its electrons go, and have the Fermi level tied to the valence band's top unless they name the conduction band. Where a strain splits either edge, dipoles and slopes take its mean. Germanium's gap and conduction edge are taken at L, as in the real crystal, though a method can put Γ lower. The barrier is the saddle's energy over the lowest form's, which needn't lie beside it, and leaves out the defect's formation. The migration dipole is the saddle's less the mean over the lowest form's orientations, and a positive migration volume means that pressure raises the barrier. Under biaxial strain the crystal is a film on the named plane with a free face, and under uniaxial stress a bar along the named direction with free sides, both by linear elasticity. Slopes are for the printed orientation under each equivalent plane or direction. The series takes at each sign the one that lowers the energy most, as if the defect could turn, and does so for the form and the saddle separately, so it gives the easiest copy of this hop, which needn't be enough for long-range travel. The barrier's slopes hold only while a strain splits the lowest form's orientations by less than kT.", "notes": ["In this host relaxation volumes, and the slopes that follow from them, depend on the supercell's size. In r²SCAN a larger supercell changed 9 of 13 tested states' relaxation volumes in this host by 12 to 36%.", "This charge needn't be the stable one at a given Fermi level."], "host_crystal": {"space_group": "Fd-3m", "a_b_c_Å": {"r²SCAN": [5.676, 5.676, 5.676], "HSE06": [5.686, 5.686, 5.686], "PBEsol": [5.676, 5.676, 5.676]}, "volume_per_atom_Å3": {"r²SCAN": 22.86, "HSE06": 22.98, "PBEsol": 22.85}, "bulk_modulus_GPa": {"r²SCAN": 72, "HSE06": 72, "PBEsol": 68}, "elastic_constants_in_r²SCAN_GPa": {"C11": 127, "C12": 44, "C44": 67}, "band_gap_eV": {"r²SCAN": 0.43, "HSE06": 0.74, "PBEsol": 0.09}, "gap_under_pressure_meV_per_GPa": {"r²SCAN": 46.5, "HSE06": 50.6, "PBEsol": 44.1}}, "lowest_form": {"charge": 1, "net_spin_μB": 0, "structure_in_r²SCAN": {"point_group_within_0.04_Å": "-43m", "in_words": "One K lies between the sites, with 4 Ge at 2.69 Å and 6 Ge at 2.95 Å.", "nearest_atoms_Å": ["K 0.00 0.00 0.00", "Ge -1.56 -1.55 1.55", "Ge 1.55 1.55 1.55", "Ge 1.55 -1.55 -1.55", "Ge -1.55 1.55 -1.55", "Ge 0.00 0.00 -2.95", "Ge 0.00 -2.95 0.00", "Ge 2.95 0.00 0.00", "Ge -2.95 0.00 0.00", "Ge 0.00 2.95 0.00", "Ge 0.00 0.00 2.95"]}, "Bader_charges_and_volumes_in_r²SCAN": "K +0.58 e and 14.2 Å³", "elastic_dipole_eV": {"r²SCAN": [14.6, 14.6, 14.6, 0.0, 0.0, 0.0], "HSE06": [14.1, 14.1, 14.1, 0.0, 0.0, 0.0], "PBEsol": [13.2, 13.2, 13.2, 0.0, 0.0, 0.0]}, "relaxation_volume_Å3": {"r²SCAN": 32.6, "HSE06": 31.3, "PBEsol": 31.0}, "relaxation_volume_with_the_Fermi_level_at_the_conduction_band_Å3": {"r²SCAN": 40.1, "HSE06": 39.4, "PBEsol": 38.1}}, "saddle": {"charge": 1, "net_spin_μB": 0, "structure_in_r²SCAN": {"point_group_within_0.04_Å": "-3m", "in_words": "One K lies between the sites, with 6 Ge at 2.67 Å. The host's other largest moves are Ge by 0.33 Å, Ge by 0.33 Å, Ge by 0.33 Å and Ge by 0.33 Å.", "nearest_atoms_Å": ["K 0.00 0.00 0.00", "Ge 0.85 0.85 -2.39", "Ge 0.85 -2.39 0.85", "Ge 2.39 -0.85 -0.85", "Ge -2.39 0.85 0.85", "Ge -0.85 2.39 -0.85", "Ge -0.85 -0.85 2.39"]}, "Bader_charges_and_volumes_in_r²SCAN": "K +0.59 e and 14.8 Å³", "elastic_dipole_eV": {"r²SCAN": [16.6, 16.6, 16.6, -6.1, -6.1, -6.1], "HSE06": [16.2, 16.2, 16.2, -5.9, -5.9, -5.9], "PBEsol": [15.0, 15.0, 15.0, -5.5, -5.5, -5.5]}, "relaxation_volume_Å3": {"r²SCAN": 37.1, "HSE06": 35.8, "PBEsol": 35.4}, "relaxation_volume_with_the_Fermi_level_at_the_conduction_band_Å3": {"r²SCAN": 44.6, "HSE06": 43.9, "PBEsol": 42.5}}, "hop": {"largest_moves_between_its_ends": "K by (-1.4, -1.4, -1.4) Å", "barrier_eV": {"r²SCAN": 1.38, "HSE06": 1.42, "PBEsol": 1.28}, "migration_dipole_eV": {"r²SCAN": [2.0, 2.0, 2.0, -6.1, -6.1, -6.1], "HSE06": [2.1, 2.1, 2.1, -5.9, -5.9, -5.9], "PBEsol": [1.9, 1.9, 1.9, -5.5, -5.5, -5.5]}, "migration_volume_Å3": {"r²SCAN": 4.5, "HSE06": 4.6, "PBEsol": 4.4}, "slopes_of_the_barrier": {"meV_per_%_of_biaxial_strain": {"(0 0 1), (0 1 0), (1 0 0)": {"r²SCAN": -26, "HSE06": -27, "PBEsol": -22}}, "meV_per_%_of_strain_under_uniaxial_stress": {"[1 1 0], [0 1 1], [1 0 1]": {"r²SCAN": 49, "HSE06": 47, "PBEsol": 46}, "[1 -1 0], [1 0 -1], [0 1 -1]": {"r²SCAN": -75, "HSE06": -74, "PBEsol": -67}}}, "classical_rates_with_an_assumed_prefactor_of_1e13_per_s": {"at_400_°C": {"log10_of_hops_per_s": {"r²SCAN": 2.7, "HSE06": 2.4, "PBEsol": 3.4}, "factor_at_1_GPa_of_pressure": {"r²SCAN": 0.62, "HSE06": 0.61, "PBEsol": 0.62}, "range_of_the_methods_in_decades": 1.0}}}, "agreement_of_the_methods": "Each of the defect's volumes and slopes has 3 methods. Of the 8 that aren't close to zero, they agree on every sign, and their range is a median 5% of the largest size.", "series_in_r²SCAN": {"hydrostatic_pressure": {"volume_change_%": [-1.5, 0.0, 1.5], "pressure_GPa": [1.12, 0.0, -1.04], "lowest_form": {"mean_distance_from_K_to_its_10_nearest_Ge_Å": [2.831, 2.846, 2.861]}, "saddle": {"mean_distance_from_K_to_its_6_nearest_Ge_Å": [2.662, 2.675, 2.688]}, "barrier_eV": [1.407, 1.377, 1.346]}, "biaxial_strain_on_(0 0 1)_unless_another_is_named": {"strain_%": [-2.0, -1.0, 0.0, 1.0, 2.0], "stress_GPa": [-3.03, -1.46, 0.0, 1.35, 2.52], "volume_change_per_unit_strain": 1.3, "lowest_form": {"mean_distance_from_K_to_its_10_nearest_Ge_Å": [2.821, 2.833, 2.846, 2.859, 2.872]}, "saddle": {"mean_distance_from_K_to_its_6_nearest_Ge_Å": [2.653, 2.664, 2.675, 2.686, 2.698]}, "barrier_eV": [1.419, 1.401, 1.377, 1.348, 1.316]}, "uniaxial_stress_along_[1 1 0]_unless_another_is_named": {"strain_%": [-1.0, 0.0, 1.0], "stress_GPa": [-1.42, 0.0, 1.34], "volume_change_per_unit_strain": 0.64, "lowest_form": {"mean_distance_from_K_to_its_10_nearest_Ge_Å": [2.84, 2.846, 2.852]}, "saddle": {"direction": ["[1 1 0]", null, "[1 -1 0]"], "mean_distance_from_K_to_its_6_nearest_Ge_Å": [2.672, 2.675, 2.683]}, "barrier_eV": [1.326, 1.377, 1.302]}}, "run_times": ["r²SCAN relaxation and search for lower states of the perfect supercell, in the DFT code (256 atoms): 252 s on 32 vCPUs (AMD EPYC).", "r²SCAN relaxation and search for lower states, in the DFT code (257 atoms): 603 s on 32 vCPUs (Intel Xeon).", "r²SCAN relaxations and searches for lower states under strain of the perfect supercell, in the DFT code, 4 runs (256 atoms): 372 to 753 s each on 32 vCPUs (AMD EPYC).", "r²SCAN relaxations and searches for lower states under strain, in the DFT code (257 atoms): 2,077 s on 32 vCPUs (AMD EPYC).", "r²SCAN saddle search and search for lower states, in the DFT code (257 atoms): 1,797 s on 32 vCPUs (AMD EPYC).", "r²SCAN saddle searches and searches for lower states under strain, in the DFT code (257 atoms): 3,027 s on 32 vCPUs (Intel Xeon).", "HSE06 relaxation and search for lower states of the perfect supercell, in the DFT code (256 atoms): 84 s on one H200.", "HSE06 relaxation and search for lower states, in the DFT code (257 atoms): 81 s on one H200.", "HSE06 saddle search and search for lower states, in the DFT code (257 atoms): 87 s on one H200.", "PBEsol relaxation and search for lower states of the perfect supercell, in the DFT code (256 atoms): 150 s on 32 vCPUs (AMD EPYC).", "PBEsol relaxation and search for lower states, in the DFT code (257 atoms): 163 s on 32 vCPUs (AMD EPYC).", "PBEsol saddle search and search for lower states, in the DFT code (257 atoms): 207 s on 32 vCPUs (AMD EPYC)."]}